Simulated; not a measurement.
{"formula": "La2Pt4AuSi3", "space_group": "P-4m2", "property": "Mössbauer parameters", "of": {"nucleus": "197Au"}, "method": {"name": "r²SCAN", "program": "dft", "known_error": "Those of linear gold(I) were 11 to 38% too small, and those of square-planar gold(III) up to 1.9 mm/s off, most of all where the measured one is near zero."}, "notes": ["Spin–orbit coupling is left out, which can move the gradients at and beside Pt and Au. In our tests it moved some heavy elements' by next to nothing, and Bi's in Bi₂Se₃ by over half.", "The line was fitted to shifts from −1.47 to +2.45 mm/s, so one outside that range may be further off."], "structure": {"cell": {"a": 4.324, "c": 10.204}, "sites": [["La", "2g", 0, 0.5, 0.2552], ["Pt", "1a", 0, 0, 0], ["Pt", "1b", 0.5, 0.5, 0], ["Pt", "2g", 0, 0.5, 0.6501], ["Au", "1c", 0.5, 0.5, 0.5], ["Si", "1d", 0, 0, 0.5], ["Si", "2g", 0, 0.5, 0.8799]], "relaxed_in": "r²SCAN", "starting_structure": "a calculated one from the Alexandria database"}, "values": {"sites": {"Au": {"isomer_shift_mm_per_s": null, "quadrupole_splitting_mm_per_s": 1.44, "Vzz_1e21_V_per_m2": 13.6, "asymmetry": 0, "Vzz_axis": "along c"}}}, "ground_state": {"method": "r²SCAN", "program": "dft", "energy_above_hull_meV_per_atom": 87, "magnetic_order": "none"}, "notes_on_the_results": {"notes": ["The parameters are for atoms at rest. Velocities are for the γ ray of 77.3 keV. The splitting has the sign of eQVzz, for the ground level's tabulated quadrupole moment Q of +547 mb (Stone, IAEA, INDC(NDS)-0833, 2021).", "At Au the isomer shift comes out as +2.87 mm/s.", "By Löwdin's projections in the DFT code, Au's d orbitals hold 9.63 electrons, and dxy + dx²−y² − (dxz + dyz)/2 − dz² is +0.01, with z along the axis of Vzz. These counts move charge from anions to cations, so they compare only between sites with like neighbours, and to about 0.03 electron. A positive imbalance makes Vzz more positive, but uneven p orbitals, which aren't counted, often outweigh it.", "The isomer shift is against a source in Pt, from the density at the nucleus by a straight line that is fitted to the measured shifts of 12 sites. It misses those by nearly a fifth of their range, so the shift isn't given as a value."]}, "run_times": {"this_property": ["r²SCAN single point with electric field gradients (10 atoms, 2,048 k-points): 4.2 min on 4 vCPUs (Intel Xeon).", "r²SCAN single point with electric field gradients on a coarser k-mesh as a check (10 atoms, 968 k-points): 1.7 min on 4 vCPUs (Intel Xeon).", "r²SCAN single point (10 atoms, 486 k-points): 52 s on 4 vCPUs (Intel Xeon).", "Together these used 27 vCPU-minutes."]}}